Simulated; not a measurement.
{"what": "Modifying a surface, as before an etch: added HBr, on bare tetragonal SrTiO₃(001), TiO₂-ended", "coverage": "6 HBr molecules in the cell, which is 5.0 per nm², or 3/2 for each (1×1) cell of the unreconstructed face (a tetragonal cell, with twice the cubic one's area)", "series": "The coverage changes, through 1, 3, 6, 9 and 12 in the cell.", "method": "Plane-wave PAW DFT in our DFT code, with a smooth cutoff centred on 570 eV, a Γ-centred 2×2 mesh, a dipole correction, and Gaussian smearing of 0.02 eV, extrapolated to zero. Slabs and gases were relaxed in r²SCAN+rVV10. RPBE, rev-vdW-DF2 and HSE06 are single points on the r²SCAN+rVV10 structures and lattice, and of those only rev-vdW-DF2 has dispersion. The cell keeps the untreated lattice, so a modified layer can be strained. Energies have no zero-point, thermal or spin–orbit terms, and none is a barrier. Each slab's energy had a search for lower electronic states, spin-polarised ones included (a lighter one in HSE06). Each gas is the lowest of a few shapes, in each functional's own lowest spin, which needn't be the measured ground state.", "starting_surface": "Sr₁₆Ti₂₄O₆₄, over 121.1 Å². The slab was cut from the bulk crystal, with 5 planes, of which the lowest 2 are held. Its back is bare and relaxed. This slab is the plain cut of the crystal's low-temperature form, and leaves out any reconstruction of the real face.", "search": "Basin hopping with short anneals, on the learned potentials PET-MAD-XS and PET-MAD-S (1.6), which have no spin, tried 12,766 structures, with the added atoms on the surface, in its bonds and beneath it. From the lowest, 200 more were tried on another learned potential. The lowest structures at a lower coverage (repeated at other sites), at a neighbouring coverage (after a further search) and with other added elements were also tried here, first on a learned potential. The structure shown was missed by this coverage's own search, and found by a further search from a neighbouring coverage's lowest. The surface's own atoms could move, but none was added or lost. A structure didn't count if a molecule had come off (but for a hydride that hydrogen bonds hold), if two like added atoms had bonded, if one lay among the held atoms, or if it stood over 6 Å above the starting top. DFT calculated 24 of them and relaxed 21, with PET-MAD-S choosing the optimiser's steps. The lowest in this cell needn't be the real surface's form, nor one that it can reach.", "known_errors": "This surface's values haven't been checked against measurements. On elemental metals, r²SCAN+rVV10 overbound 14 measured adatoms by a mean 12% of their bonds (0.41 eV), and RPBE erred by 5%. Against nine measured enthalpies of reactions among main-group gases, the bare electronic energies were off by a mean 2% (0.16 eV) in r²SCAN+rVV10, 8% in RPBE, 5% in rev-vdW-DF2 and 2% in HSE06. Against four of tungsten's fluorides, which also lack spin–orbit coupling, r²SCAN+rVV10 overbound by a mean 7% (0.9 eV). Removal energies haven't been checked against measurements, and aren't etch rates. They can jump by several eV between coverages, with how well the hole heals. Of about 1,600 whose remaining atoms another calculation also reached, a fifth were over 10% lower with the rest in its lowest known form. RPBE's removal energies can be far below the others'. In one test each on Si, TiN and HfO₂, relaxing the slabs in RPBE at its own volume raised them by 1, 5 and 19% (up to 0.65 eV), which closed under a fifth of that difference. A second search, twice as hard and from another seed, ended over 0.05 eV a cell above or below the first in 3 of 78 plain overlayers, and in 33 of 76 rebuilt layers. Those 33 differed by a median 3% of the mean reaction energy (0.04 eV), and four by over 10%. On the same structures and one k-point, VASP differed from our DFT code by a mean 0.7% in both 173 reaction energies (0.01 eV) and 100 removal energies (0.03 eV). Lower structures can still have been missed. A rebuilt layer's shift of levels depends on the structure that its search ended in, which all the methods share. In 76 such layers a second search moved it by a mean 22% (0.24 eV) in r²SCAN+rVV10, and by up to 2 eV, with a change of sign. It moved 78 plain overlayers' shifts by a mean 4%, and seven of those by 0.05 to 0.5 eV.", "lowest_structure_in_r²SCAN+rVV10": "Back bonds broken in the cell: 10. Added atoms that lie beneath a neighbour, other than H on N, O or a halogen: 0. Atoms other than H, N, O, S and halogens that lie over 1.2 Å from the starting places that they best match: 2 Sr (up to 3.9 Å; 2 lifted by over 1.5 Å, and at most 3.9). Still whole: 0 of the 6 HBr.", "reaction_energies_eV (negative is downhill)": [{"reaction": "HBr(g) → HBr(surface, split or whole)", "mean_from_the_starting_surface": {"r²SCAN+rVV10": -1.79, "RPBE": -1.24, "rev-vdW-DF2": -1.57, "HSE06": -1.61}, "methods_on_its_sign": "they agree", "mean_from_3_to_6_in_the_cell": {"r²SCAN+rVV10": -1.68, "RPBE": -1.25, "rev-vdW-DF2": -1.45, "HSE06": -1.55}}], "taking_off_an_atom": {"about": "The energy to take one atom of the surface into the gas, alone or with ligands from within 5 Å. PET-MAD-S ranked up to 12 unlike atoms that have enough within that reach, mostly with only their own and the nearest others, and DFT relaxed what the easiest of those left behind. That had no further search, so each value is an upper bound on its reaction's energy in this cell. A lone atom was taken from a modified site. Bonds and moves are net changes, since a like atom can drop into the hole. Only these products were tried.", "from_this_surface": [{"leaves_as": "SrBr₂(g)", "its_unpaired_electrons_in_r²SCAN+rVV10": 0, "energy_eV": {"r²SCAN+rVV10": 4.83, "RPBE": 2.41, "rev-vdW-DF2": 4.36, "HSE06": 3.65}, "methods_on_the_sign": "they agree", "bonds_cut": {"Sr–O": 3, "Sr–Br": 4}, "its_ligands": "It had 2 of its 2 ligands already.", "atoms_tried": 1, "largest_move_of_the_rest_Å": 0.33}, {"leaves_as": "TiBr₄(g)", "its_unpaired_electrons_in_r²SCAN+rVV10": 0, "energy_eV": {"r²SCAN+rVV10": 6.77, "RPBE": 2.95, "rev-vdW-DF2": 5.78, "HSE06": 5.04}, "methods_on_the_sign": "they agree", "bonds_cut": {"Ti–O": 5, "Ti–Br": 3, "Sr–Br": 5}, "net_bonds_gained_by_the_rest": {"Sr–O": -1}, "its_ligands": "It had none of its 4 ligands, and took 4 from other atoms.", "atoms_tried": 2, "largest_move_of_the_rest_Å": 1.04, "with_the_rest_in_its_lowest_known_form": {"about": "Another calculation reached a lower structure of the remaining atoms, by taking TiBr₄ off the surface with added HBr (6 in the cell), in another structure of that surface. Getting there from this one may take several hops, which weren't calculated.", "energy_eV": {"r²SCAN+rVV10": 5.82, "RPBE": 3.61, "rev-vdW-DF2": 5.02, "HSE06": 4.92}}}, {"leaves_as": "H₂O(g)", "its_unpaired_electrons_in_r²SCAN+rVV10": 0, "energy_eV": {"r²SCAN+rVV10": 1.62, "RPBE": 0.77, "rev-vdW-DF2": 1.38, "HSE06": 1.25}, "methods_on_the_sign": "they agree", "bonds_cut": {"Sr–O": 1, "Ti–O": 2, "O–H": 1}, "net_bonds_gained_by_the_rest": {"Ti–Br": 1, "Sr–Br": -1}, "its_ligands": "It had 1 of its 2 ligands, and took 1 from other atoms.", "atoms_tried": 7, "largest_move_of_the_rest_Å": 2.21, "with_the_rest_in_its_lowest_known_form": {"about": "Another calculation reached a lower structure of the remaining atoms, by taking H₂O off the surface with added HBr (6 in the cell), in another structure of that surface. Getting there from this one may take several hops, which weren't calculated.", "energy_eV": {"r²SCAN+rVV10": 1.39, "RPBE": 2.05, "rev-vdW-DF2": 1.21, "HSE06": 1.7}}}]}, "the_modified_layer": {"about": "All in r²SCAN+rVV10, as means over each group. For the surface's own atoms, two numbers are the values before and after the modification. Bonds are judged by distance. A back bond joins two of the starting surface's atoms, other than H and terminal groups, and counts as broken once it's 25% longer or another atom has gone into it. ICOHP (more negative for a stronger covalent bond, and not a bond energy) and the bond order ICOBI come from our DFT code's own, still provisional projection, and compare only between bonds of the same elements. Bader's charges are left out where their basins are in doubt. Löwdin's depend on the projection, and show only trends. An H on an anion can lie near enough to Sr to count as bonded to it, here and in the removals, which is only a contact.", "added_atoms": [{"atoms": "4 Br, bonded to 1 Sr and 1 Ti", "height_over_those_Å": 1.56, "Bader_charge_e": -0.67, "Löwdin_charge_e": -0.5, "Br–Ti": {"length_Å": 2.618, "ICOHP_eV": -2.6, "ICOBI": 0.53}, "Br–Sr": {"length_Å": 3.047, "ICOHP_eV": -0.92, "ICOBI": 0.14}}, {"atoms": "2 Br, bonded to 2 Sr", "height_over_those_Å": 0.85, "Bader_charge_e": -0.74, "Löwdin_charge_e": -0.63, "Br–Sr": {"length_Å": 2.885, "ICOHP_eV": -1.15, "ICOBI": 0.15}}, {"atoms": "6 H, bonded to 1 O", "height_over_those_Å": 0.68, "Bader_charge_e": 0.6, "Löwdin_charge_e": 0.4, "H–O": {"length_Å": 0.97, "ICOHP_eV": -9.35, "ICOBI": 0.78}}], "lowest_and_highest_added_atom_over_the_starting_top_Å": [0.86, 2.87], "mean_distance_to_the_nearest_like_added_atom_Å": {"H": 3.64, "Br": 3.98}, "the_surface's_atoms": [{"atoms": "6 O, bonded to 1 H of the added atoms", "rise_Å": 0.21, "Bader_charge_e": [-1.25, -1.3], "change_of_Löwdin_charge_e": 0.02, "back_bonds_an_atom": {"before": 4.0, "kept": 3.7, "broken": 0.3}, "kept_back_bonds": {"to": "Sr, Ti", "length_Å": [2.273, 2.455], "ICOHP_eV": [-2.84, -1.71], "ICOBI": [0.44, 0.227]}}, {"atoms": "2 lifted Sr, bonded to 4 Br of the added atoms", "rise_Å": 3.86, "Bader_charge_e": [1.62, 1.59], "change_of_Löwdin_charge_e": -0.05, "back_bonds_an_atom": {"before": 8.0, "kept": 4.0, "broken": 4.0}, "kept_back_bonds": {"to": "O", "length_Å": [2.672, 2.755], "ICOHP_eV": [-0.63, -0.47], "ICOBI": [0.073, 0.055]}}, {"atoms": "4 Ti, bonded to 1 Br of the added atoms", "rise_Å": 0.05, "Bader_charge_e": [2.29, 2.28], "change_of_Löwdin_charge_e": -0.04, "back_bonds_an_atom": {"before": 5.0, "kept": 5.0}, "kept_back_bonds": {"to": "O", "length_Å": [1.929, 1.98], "ICOHP_eV": [-4.84, -4.47], "ICOBI": [0.776, 0.691]}}], "broken_back_bonds_in_the_cell": 10}, "levels_eV": {"about": "The edges are the highest filled and lowest empty levels on the mesh, from the vacuum over the top face. The whole slab's are often states of its untreated back, so the upper half's take only levels with a third or more of their weight above about the starting slab's middle, and can jump by 1 eV or more as a level crosses that share. They are a thin slab's, which may be surface states, and aren't the bulk's ionisation energy or electron affinity.", "edges": {"r²SCAN+rVV10": {"before": {"whole_slab": [-5.5, -3.78], "upper_half": [-5.5, -3.78]}, "after": {"whole_slab": [-6.81, -5.14], "upper_half": [-7.26, -5.14]}}, "HSE06": {"before": {"whole_slab": [-6.16, -3.3], "upper_half": [-6.16, -3.3]}, "after": {"whole_slab": [-7.5, -4.7], "upper_half": [-7.75, -4.7]}}}, "rise_of_the_vacuum_level_over_the_held_atoms'_potential": {"r²SCAN+rVV10": 1.3, "RPBE": 1.34, "rev-vdW-DF2": 1.17, "HSE06": 1.34}}, "other_structures": {"others_that_r²SCAN+rVV10_relaxed_to_within_0.01_to_0.2_eV_a_cell": 7, "some_with_other_sites_or_bonds (which needn't be the next lowest)": [{"r²SCAN+rVV10_energy_above_this_one_eV_a_cell": 0.05, "added_atoms": "6 H bonded to 1 O; 4 Br bonded to 1 Ti; 2 Br bonded to 2 Ti. Broken bonds of the surface's own: 6."}, {"r²SCAN+rVV10_energy_above_this_one_eV_a_cell": 0.13, "added_atoms": "6 H bonded to 1 O; 5 Br bonded to 1 Ti; 1 Br bonded to 2 Ti. Broken bonds of the surface's own: 7."}, {"r²SCAN+rVV10_energy_above_this_one_eV_a_cell": 0.45, "added_atoms": "6 Br bonded to 1 Ti; 6 H bonded to 1 O. Broken bonds of the surface's own: 0."}]}, "structure": {"about": "Relaxed in r²SCAN+rVV10, in Cartesian Å, and without its 40 deepest atoms.", "cell": [[11.005, 0.0, 0.0], [0.0, 11.005, 0.0], [0.0, 0.0, 27.0]], "added": ["Br 0.11 5.55 12.66", "Br 5.61 5.55 12.66", "Br 8.28 8.34 12.37", "Br 2.78 8.34 12.37", "Br 8.27 2.34 12.30", "Br 2.77 2.34 12.30", "H 10.58 8.85 10.69", "H 5.07 8.85 10.69", "H 4.89 3.35 10.67", "H 10.39 3.35 10.67", "H 7.74 10.37 10.65", "H 2.24 10.37 10.65"], "others": ["Sr 2.86 5.36 11.81", "Sr 8.37 5.36 11.81", "O 9.88 3.89 10.04", "O 4.38 3.89 10.04", "O 10.10 9.34 10.00", "O 4.59 9.34 10.00", "O 1.76 9.94 9.92", "O 7.26 9.94 9.92", "O 1.55 4.26 9.91", "O 7.05 4.26 9.91", "O 4.02 6.67 9.88", "O 9.52 6.67 9.88", "O 1.25 7.05 9.78", "O 6.76 7.05 9.78", "Ti 8.30 8.05 9.76", "Ti 2.80 8.05 9.76", "Ti 8.08 2.72 9.73", "Ti 2.58 2.72 9.73", "Ti 0.12 5.56 9.66", "Ti 5.62 5.56 9.66", "O 9.51 1.15 9.63", "O 4.00 1.15 9.63", "O 6.69 1.53 9.62", "O 1.19 1.53 9.62", "Ti 10.95 0.11 9.62", "Ti 5.45 0.11 9.62", "O 2.84 8.41 7.93", "O 8.34 8.41 7.93", "O 10.99 5.45 7.88", "O 5.49 5.45 7.88", "O 8.29 2.78 7.87", "O 2.79 2.78 7.87", "O 0.01 10.81 7.86", "O 5.51 10.81 7.86", "Sr 5.41 2.84 7.75", "Sr 10.91 2.84 7.75", "Sr 5.49 8.20 7.73", "Sr 10.99 8.20 7.73", "Sr 2.71 0.01 7.70", "Sr 8.21 0.01 7.70", "O 4.18 1.39 5.95", "O 9.69 1.39 5.95", "O 1.41 1.36 5.95", "O 6.91 1.36 5.95", "Ti 8.17 2.84 5.94", "Ti 2.67 2.84 5.94", "Ti 8.20 8.17 5.92", "Ti 2.70 8.17 5.92", "Ti 10.92 5.49 5.90", "Ti 5.42 5.49 5.90", "O 1.38 9.60 5.89", "O 6.89 9.60 5.89", "O 1.39 6.89 5.88", "O 6.89 6.89 5.88", "O 4.13 9.66 5.86", "O 9.63 9.66 5.86", "O 9.71 6.94 5.85", "O 4.21 6.94 5.85", "Ti 5.44 10.99 5.84", "Ti 10.94 10.98 5.84", "O 6.82 4.08 5.83", "O 1.32 4.08 5.83", "O 9.65 4.12 5.82", "O 4.15 4.12 5.82"]}, "run_times": ["r²SCAN+rVV10 relaxation of the starting surface in our DFT code, with other functionals' single points (104 atoms): 1,175 s on 16 vCPUs (Intel Xeon).", "r²SCAN+rVV10 relaxations of a gas in our DFT code, with other functionals' single points, 4 runs (2 to 5 atoms): 189 to 800 s each on 8 vCPUs (AMD EPYC, AMD EPYC 9755).", "relaxations with the treatment undone, on the learned potential PET-MAD-S (1.6): 40 s on 16 vCPUs (Intel Xeon 6975P-C).", "HSE06 single points in our DFT code, from r²SCAN+rVV10's states, 2 runs (104 to 116 atoms): 51 to 156 s each on one H100.", "basin hopping on the learned potentials PET-MAD-XS and PET-MAD-S (1.6), 3 runs (116 atoms): 2,294 to 3,072 s each on 16 vCPUs (AMD EPYC, Intel Xeon).", "random changes to structures, with no calculation: 9 s on 4 vCPUs (AMD EPYC).", "relaxations with a learned potential, and not DFT, 4 runs (116 atoms): 4 to 26 s each on one shared H100.", "r²SCAN+rVV10 relaxations of a coverage's candidates in our DFT code, with other functionals' single points, 3 runs (116 atoms): 1,191 to 3,351 s each on 16 vCPUs (AMD EPYC 9755, Intel Xeon).", "r²SCAN+rVV10 relaxations of the surfaces that products leave behind, in our DFT code, with other functionals' single points (113 atoms): 3,628 s on 16 vCPUs (AMD EPYC 9755)."]}